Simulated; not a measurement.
{"formula": "Co3Rh", "space_group": "Pmmn", "property": "band gap", "method": {"name": "HSE06, without phonons or spin–orbit coupling", "program": "dft", "known_error": "In our tests HSE06 closed several narrow gaps, of up to 0.3 eV, and an optical one of 0.75 eV. A zero can also be false where the real crystal has a lower symmetry."}, "notes": ["The remaining notes are on the crystal's structure and ground state.", "r²SCAN puts the magnetic metals Cr, Fe and Co too low in energy beside many of their compounds, so one that has been made can seem unstable, most of all where that element is among its competing phases.", "r²SCAN can give a metal moments that are too large, or that the real one lacks, and can choose the wrong order."], "caution": "The crystal's structure or ground state is in some doubt; see the notes after the results.", "structure": {"origin_choice": 2, "cell": {"a": 4.099, "b": 5.12, "c": 4.434}, "sites": [["Co", "2a", 0.25, 0.25, 0.1835], ["Co", "4e", 0.25, 0.4996, 0.6609], ["Rh", "2b", 0.25, 0.75, 0.1608]], "relaxed_in": "r²SCAN", "starting_structure": "a calculated one from the Alexandria database"}, "values": {"band_gap_eV": 0.0}, "ground_state": {"method": "r²SCAN", "program": "dft", "energy_above_hull_meV_per_atom": 25, "band_gap_eV": 0.0, "magnetic_order": "ferromagnetic"}, "notes_on_the_results": {"notes": ["Neither spin has a gap at the Fermi level in HSE06.", "The remaining notes are on the crystal's structure and ground state.", "Another structure of this formula, one built by analogy with a form of RhIr₃, in space group Pm-3m, lies 7 meV per atom below the crystal.", "The ground state leaves out spin–orbit coupling, which is strong on Rh, and can change or remove the moments, and with them the order and any gap."]}, "run_times": {"this_property": ["HSE06 single point with band energies (8 atoms, 192 k-points, bands at 10 k-points, spin-polarised): 1.8 min on 16 vCPUs (Intel Xeon).", "HSE06 single point (8 atoms, 192 k-points, spin-polarised): 33 s on 16 vCPUs (AMD EPYC).", "Together these used 38 vCPU-minutes."]}}